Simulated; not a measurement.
{"formula": "NiTe2", "space_group": "Pa-3", "property": "plasma frequency and Fermi velocity", "method": {"name": "r²SCAN", "program": "The DFT code and BoltzTraP2 26.3.1", "known_error": "In our tests on 28 metals, its plasma frequencies missed the measured ones by 13% in the median and were mostly too high, most of all in the magnets Fe and FeSn, at 1.7 and 2.6 times the measured."}, "notes": ["BoltzTraP2 interpolated the bands from 12209 irreducible k-points. The sums over the Fermi surface are at 300 K, without spin–orbit coupling, averaged over magnetic domains. The plasma frequency is Drude's, unscreened. All electrons are taken to have one mean free path λ, which isn't calculated. Correlations that make electrons heavier are left out.", "These are the figures of the magnetic order that is given, and can change much with that order.", "The remaining notes are on the crystal's structure and ground state.", "A real form can lie above another if it is made at high pressure or temperature. DFT can also misrank two forms, as r²SCAN puts rutile above anatase, and hcp Co above bcc."], "caution": "Some of these results are doubtful; see the notes after them.", "values": {"plasma_frequency_eV": 1.36, "rms_fermi_velocity_1e5_m_per_s": 3.34, "resistivity_times_mean_free_path_1e-16_ohm_m2": 97.7}, "structure": {"cell": {"a": 6.47}, "sites": [["Ni", "4a", 0, 0, 0], ["Te", "8c", 0.3726, 0.3726, 0.3726]], "relaxed_in": "r²SCAN", "starting_structure": "a calculated one from the Materials Project"}, "ground_state": {"method": "r²SCAN", "program": "dft", "energy_above_hull_meV_per_atom": 63, "magnetic_order": "antiferromagnetic"}, "notes_on_the_results": {"notes": ["On their own k-mesh, these sums have 0.14 states per eV and atom at the Fermi level.", "In this method it has few carriers, whose number rests on a slight overlap of the bands, so these figures are only rough.", "The remaining notes are on the crystal's structure and ground state.", "The crystal lies 63 meV per atom above another structure of this formula, a measured one (COD 1539163) in space group P-3m1.", "Only some starts reach its moments, and DFT often gives such a metal moments that the real one lacks, so this one's may not be real.", "In its magnetic order, a distortion strains the crystal by up to 0.5%, which is averaged out in the structure that is given."]}, "run_times": {"this_property": ["r²SCAN single point with band energies, 40 runs (12 atoms, 320 k-points, spin-polarised): from 44 s (bands at 78 k-points) to 2.0 min (bands at 581 k-points) on 16 vCPUs (AMD EPYC), summing to 54 min.", "BoltzTraP2, band interpolation and Boltzmann transport, 4 runs (12 atoms, 12 bands): from 3 s (216 irreducible k-points) to 13 s (1,582 irreducible k-points) on 4 vCPUs (AMD EPYC), summing to 24 s.", "BoltzTraP2, band interpolation and Boltzmann transport, 2 runs (12 atoms, 12 bands): 38 s (4,222 irreducible k-points) and 9.4 min (12,209 irreducible k-points) on 32 vCPUs.", "Together these used 20 vCPU-hours."]}}